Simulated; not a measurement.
{"formula": "RbNpO2(CO3)", "space_group": "Pmn2_1", "property": "relaxed structure and formation energy", "method": {"name": "r²SCAN", "program": "dft", "known_error": "On compounds of Pa to Cm in our tests, with or without rVV10, it missed over 50 measured formation enthalpies by 0.07 to 0.08 eV per atom and 147 volumes by 2.2% on average."}, "notes": ["The values with spin–orbit coupling rest on a further run, with no atom moved and the spins started along c. All the others leave it out. With Pa to Cm we haven't tested the coupling's effect on the formation energy against measurement, and it can differ much between functionals and between programs.", "The hull is built from a list of measured and predicted phases of these elements, in the same method. Most of those were relaxed by a learned potential and then loosely by DFT, which in a few left the potential's cell as it was.", "In our tests the cohesive energies of Th to Cm missed by up to 1 eV per atom.", "A label such as O1 counts that element's sites, in the structure's order.", "The formation energy is relative to bcc Rb, α-Np, graphite and O₂ molecules.", "Our list of phases has no other structure of this formula, so none was compared.", "A partly filled 5f shell has several states in r²SCAN, and a calculation can end in one that is up to 0.1 eV per atom above the lowest, with another gap and another ranking of the magnetic orders.", "The moments on neptunium are the spins alone, without the orbital moment, which opposes the spin and is usually as large or larger. The real moments on neptunium, and their order, may be quite different, or they may vanish.", "Neptunium has no stable isotope, so this crystal is radioactive.", "r²SCAN can choose the wrong magnetic order, or give one to a crystal that really has none."], "caution": "Some of these results are doubtful; see the notes after them.", "structure": {"cell": {"a": 4.933, "b": 4.408, "c": 13.068}, "sites": [["Rb", "2a", 0, 0.1135, 0], ["Np", "2a", 0, 0.6286, 0.275], ["C", "2a", 0, 0.7487, 0.777], ["O", "2a", 0, 0.4566, 0.7883], ["O", "2a", 0, 0.6117, 0.1351], ["O", "2a", 0, 0.6474, 0.4148], ["O", "4b", 0.2307, 0.8794, 0.7725]], "relaxed_in": "r²SCAN", "before_relaxation": {"source": "a guess, made by putting other elements into another crystal's structure, and relaxing or resizing it with learned potentials", "space_group": "Pmn2_1", "cell": {"a": 4.958, "b": 4.442, "c": 13.597}, "sites": [["Rb", "2a", 0, 0.1865, 0], ["Np", "2a", 0, 0.695, 0.264], ["C", "2a", 0, 0.684, 0.7643], ["O", "2a", 0, 0.3917, 0.7748], ["O", "2a", 0, 0.6883, 0.1283], ["O", "2a", 0, 0.7049, 0.3995], ["O", "4b", 0.2309, 0.813, 0.7595]]}}, "values": {"formation_energy_eV_per_atom": -2.501, "energy_above_hull_meV_per_atom": 0, "cohesive_energy_eV_per_atom": 5.87, "band_gap_eV": 1.72, "gap_is_direct": true, "least_direct_gap_eV": 1.72, "density_g_per_cm3": 4.84, "volume_Å3_per_atom": 17.76, "magnetic_order": "ferromagnetic", "kind_of_order_is_decided_in_this_method": false, "net_moment_μB_per_formula_unit": 2.0, "formation_energy_with_spin_orbit_eV_per_atom": -2.502, "band_gap_with_spin_orbit_eV": 1.66, "dimensions_of_bonding": 3, "is_polar": true, "nearest_neighbours_Å": {"C–O": 1.28, "Np–O": 1.83, "Rb–O": 2.82}, "neighbours": {"Rb": "7 O at 2.82 to 3.35 Å [2 more O at 3.80 Å]", "Np": "8 O (2 at 1.83 and 6 at 2.50 to 2.60 Å, the nearest two 180° apart) [distorted NpO₈ hexagonal bipyramid]", "C": "3 O (2 at 1.28 and 1 at 1.30 Å)", "O1 and O4": "1 C at 1.28 to 1.30 Å, 2 Np at 2.50 to 2.60 Å and 1 Rb at 3.15 to 3.35 Å", "O2 and O3": "1 Np at 1.83 Å and 2 Rb at 2.82 to 2.90 Å"}, "shortest_distances_of_other_pairs_Å": {"Rb–C": 3.33}, "lowest_mixture_of_other_formulas": [{"formula": "Rb2C2O5", "space_group": "P2_1", "share_of_atoms": 0.422, "formation_energy_eV_per_atom": -1.755, "structure_is_from": "our own calculations"}, {"formula": "NpO2(CO3)", "space_group": "Imm2", "share_of_atoms": 0.219, "formation_energy_eV_per_atom": -2.336, "structure_is_by_analogy": true}, {"formula": "NpO2", "space_group": "Fm-3m", "share_of_atoms": 0.188, "formation_energy_eV_per_atom": -3.689, "structure_is_from": "the Materials Project"}, {"formula": "Rb2Np2O7", "space_group": "Imma", "share_of_atoms": 0.172, "formation_energy_eV_per_atom": -2.879, "structure_is_by_analogy": true}], "energy_above_that_mixture_meV_per_atom": -63}, "notes_on_the_results": {"notes": ["DFT reaches this structure both by itself and after a learned potential has taken the relaxation's first steps. No distortion of lower symmetry was looked for, except any that an order of spins or orbitals brings, so the crystal may be unstable against one.", "The lowest orders that were compared lie within 1 meV per magnetic atom of each other, so in this method the crystal would order only below about 10 K, if at all, unless other pairs of spins couple more strongly.", "Through its 8 O, Np shares edges with 2 Np and 2 C, and corners with 2 Np and 2 C. Through its 3 O, C shares edges with 2 Np, and corners with 2 Np. That count leaves out Rb.", "The magnetic order is undecided, since the lowest states are too close to rank with confidence.", "The band gap is direct, at the zone-boundary point k = (0, 0.5, 0). Both edges of the gap belong to the majority spin. r²SCAN puts the filled 5f levels of neptunium too high and the empty ones too low, so the real gap may be much wider than r²SCAN's, as it was by 1.5 to 2 eV in our tests of three dioxides. Here k is in the reciprocal axes of the conventional cell."]}, "run_times": {"relaxation_and_ground_state": ["The learned potential PET-OMat, first guess at the structure, which DFT may not use (16 atoms): 12 s on 4 vCPUs (Intel Xeon).", "r²SCAN single point, 7 runs (16 atoms): from 19 s (40 k-points, light settings) to 1.8 min (36 k-points, spin-polarised, light settings) on 4 vCPUs (Intel Xeon), summing to 7.3 min.", "r²SCAN single point, 17 runs (spin-polarised): from 23 s to 75 s (both of those: 32 atoms, 18 k-points, light settings) on 16 vCPUs, summing to 12 min.", "r²SCAN relaxation (16 atoms, 32 k-points, spin-polarised, 10 steps): 1.9 min on 16 vCPUs (Intel Xeon).", "r²SCAN relaxation (16 atoms, 18 k-points, spin-polarised, 10 steps): 7.9 min on 4 vCPUs (Intel Xeon).", "r²SCAN single point with band energies, 3 runs (16 atoms, 168 k-points, spin-polarised): from 61 s (bands at 20 k-points) to 83 s (bands at 71 k-points) on 16 vCPUs (Intel Xeon), summing to 3.7 min.", "r²SCAN single point with band energies (16 atoms, 24 k-points, bands at 14 k-points, spin-polarised): 72 s on 4 vCPUs (Intel Xeon).", "r²SCAN+SOC single point with band energies (16 atoms, 24 k-points, bands at 14 k-points): 80 s on 16 vCPUs (Intel Xeon).", "Together these used 6.1 vCPU-hours."]}}